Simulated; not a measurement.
{"formula": "C8H8CaO8", "space_group": "P-1", "property": "Seebeck coefficient against doping and temperature", "of": {"carriers": "electrons"}, "method": {"name": "Boltzmann equation at a constant relaxation time, on HSE06's bands with spin–orbit coupling, as our own script fitted them to its levels and r²SCAN's", "program": "The DFT code and BoltzTraP2 26.3.1", "known_error": "In our only tests with gaps over 1 eV in r²SCAN, on three oxides and TiCoSb, whose gaps reach 2.2 eV, it fell short of all 14 measured coefficients, typically by a third. Our checks add no k-points between the lines that a note describes, so a value can occasionally be off by several times what they show, above all where many bands cross near an edge, as in a supercell."}, "notes": ["Each mass is that of one parabolic band with as many electrons and the same conductivity or Seebeck coefficient.", "The values without an axis are for grains of all orientations side by side. In so low a symmetry the axes are the conductivity's principal ones, which are found anew at each doping and temperature.", "While one sign of carrier conducts, the coefficient depends on how the relaxation time changes with energy, and not on its length. The second set of values has scattering in proportion to the density of states, which in doped crystals missed measurements by more, nearly always falling short, and sometimes had the wrong sign.", "The highest power factor is sought among the dopings of 10¹⁷ to 10²¹ per cm³ that give the coefficient the carriers' own sign, and leave the Fermi level within 0.5 eV of the gap.", "Doping only moves the Fermi level in the static crystal's bands, which is crude at 10²¹ per cm³. Phonon drag and polarons are left out, and whether the crystal can be so doped or so heated isn't calculated.", "The remaining notes are on the crystal's structure and ground state.", "The gap in r²SCAN+rVV10 is typically 20 to 30% too narrow, by our tests."], "caution": "The crystal's structure or ground state is in some doubt; see the notes after the results.", "values": {"net_doping_per_cm3": [1e+18, 1e+19, 1e+20, 1e+21], "seebeck_coefficient_microvolt_per_K": {"300 K": [-568, -371, -186, -61], "600 K": [-668, -470, -276, -109], "900 K": [-717, -519, -322, -136]}, "seebeck_coefficient_with_scattering_by_density_of_states_microvolt_per_K": {"300 K": [-506, -310, -125, -33], "600 K": [-603, -406, -213, -72], "900 K": [-664, -466, -271, -104]}, "seebeck_coefficient_by_axis_microvolt_per_K": {"best conducting": {"300 K": [-583, -386, -204, -65], "600 K": [-680, -482, -287, -103], "900 K": [-719, -521, -323, -129]}, "second": {"300 K": [-555, -358, -170, -66], "600 K": [-666, -468, -277, -140], "900 K": [-734, -536, -341, -165]}, "third": {"300 K": [-556, -359, -168, -32], "600 K": [-635, -437, -241, -71], "900 K": [-678, -480, -283, -95]}}, "conductivity_over_relaxation_time_1e18_per_ohm_m_s": {"300 K": [0.014, 0.14, 1.3, 8.5], "600 K": [0.011, 0.11, 1.0, 7.9], "900 K": [0.0087, 0.086, 0.85, 7.1]}, "conductivity_over_relaxation_time_by_axis_1e18_per_ohm_m_s": {"best conducting": {"300 K": [0.02, 0.2, 1.9, 17], "600 K": [0.017, 0.17, 1.7, 14], "900 K": [0.014, 0.14, 1.4, 12]}, "second": {"300 K": [0.013, 0.13, 1.1, 5.6], "600 K": [0.0088, 0.088, 0.83, 6.5], "900 K": [0.0075, 0.075, 0.73, 6.7]}, "third": {"300 K": [0.0093, 0.092, 0.84, 3.4], "600 K": [0.0058, 0.058, 0.54, 3.1], "900 K": [0.004, 0.04, 0.38, 2.6]}}, "fermi_level_above_the_conduction_band_bottom_eV": {"300 K": [-0.11, -0.05, 0.02, 0.15], "600 K": [-0.28, -0.16, -0.04, 0.13], "900 K": [-0.47, -0.29, -0.11, 0.11]}, "conductivity_mass_in_electron_masses": {"300 K": [2.0, 2.0, 2.2, 3.3], "600 K": [2.7, 2.7, 2.8, 3.6], "900 K": [3.3, 3.3, 3.3, 4.0]}, "seebeck_mass_in_electron_masses": {"300 K": [1.8, 1.8, 1.8, 2.1], "600 K": [1.9, 1.9, 1.9, 2.0], "900 K": [1.9, 1.9, 1.9, 1.8]}, "highest_power_factor_over_relaxation_time_1e10_W_per_m_K2_s": {"300 K": 4.7, "600 K": 11, "900 K": 14}, "doping_at_that_power_factor_per_cm3": {"300 K": 2e+20, "600 K": 5e+20, "900 K": 6e+20}, "seebeck_coefficient_at_that_power_factor_microvolt_per_K": {"300 K": -144, "600 K": -159, "900 K": -175}, "gap_of_these_bands_eV": 3.17}, "structure": {"cell": {"a": 5.98, "b": 7.472, "c": 10.867, "alpha": 106.15, "beta": 94.31, "gamma": 93.13}, "sites": [["Ca", "2i", 0.1425, 0.0713, 0.1711], ["H", "2i", 0.1523, 0.249, 0.7628], ["H", "2i", 0.143, 0.4688, 0.2106], ["H", "2i", 0.1647, 0.6555, 0.0779], ["H", "2i", 0.1781, 0.822, 0.5977], ["H", "2i", 0.2935, 0.1062, 0.8162], ["H", "2i", 0.2647, 0.8884, 0.3832], ["H", "2i", 0.3512, 0.2512, 0.5887], ["H", "2i", 0.4689, 0.0035, 0.3592], ["C", "2i", 0.1236, 0.5614, 0.6544], ["C", "2i", 0.314, 0.5886, 0.0446], ["C", "2i", 0.3162, 0.5285, 0.5742], ["C", "2i", 0.3549, 0.8194, 0.9204], ["C", "2i", 0.3772, 0.4386, 0.0875], ["C", "2i", 0.4007, 0.6686, 0.5222], ["C", "2i", 0.4169, 0.3604, 0.5504], ["C", "2i", 0.4338, 0.654, 0.9584], ["O", "2i", 0.0352, 0.7167, 0.6676], ["O", "2i", 0.0554, 0.4405, 0.7067], ["O", "2i", 0.1444, 0.1333, 0.7879], ["O", "2i", 0.1692, 0.8778, 0.9599], ["O", "2i", 0.2581, 0.3813, 0.1722], ["O", "2i", 0.307, 0.8357, 0.5438], ["O", "2i", 0.3261, 0.9366, 0.3174], ["O", "2i", 0.4685, 0.8962, 0.8539]], "relaxed_in": "r²SCAN+rVV10", "starting_structure": "a measured one from the Crystallography Open Database"}, "ground_state": {"method": "r²SCAN+rVV10", "program": "dft", "energy_above_hull_meV_per_atom": 122, "magnetic_order": "none"}, "notes_on_the_results": {"notes": ["The bands are r²SCAN's, corrected by a fit to HSE06's own levels at 37 k-points. Near the edges the fit misses a point that is left out of it by about 1 meV, on average.", "The bands have a gap of 3.17 eV, against a gap of 2.38 eV in r²SCAN with spin–orbit coupling.", "Within 0.3 eV of their bottom, the conduction bands have minima at the zone-boundary point k = (0.5, 0, 0) (one valley) and at the zone-boundary point k = (0.5, 0, −0.5) (one valley, 0.17 eV higher). Here k is in the reciprocal axes of the conventional cell. Valleys with a barrier of under 15 meV between them count as one. Where two bands cross, the interpolation can make the crossing look like a valley.", "The sums count the calculated bands' states within 1.2 eV of the band edges, with BoltzTraP2's limit on the Fermi function's argument (fd._FD_XMAX) set to 60. For the second set, our script finds the mean squared velocity at each energy in bins of 0.005 meV, on up to eight randomly shifted k-meshes.", "BoltzTraP2 interpolated the bands from 381 k-points that symmetry leaves distinct, and misses further points near the edges by about 1 meV. The crystal's lattice planes lie up to 10.4 Å apart, so each k-point near a band edge was put on a line of 12 across the zone, at right angles to those planes. As a check, the sums were repeated with lines of half as many, and with a Fourier series that is smoother from one line to the next, each time with other random shifts. That changes the given tables of Seebeck coefficients and conductivities by 2% or less, with a coefficient's size taken as at least 86 μV/K and at most 500.", "The remaining notes are on the crystal's structure and ground state.", "Its volume ends 6% smaller than in the measured structure from which it began."]}, "run_times": {"this_property": ["r²SCAN single point, 2 runs (50 atoms): 8 s (24 k-points) and 20 s (90 k-points) on 16 vCPUs (AMD EPYC).", "r²SCAN single point with band energies, 3 runs (50 atoms, 24 k-points): from 12 s (bands at 30 k-points) to 28 s (bands at 114 k-points) on 16 vCPUs (AMD EPYC), summing to 58 s.", "r²SCAN+SOC single point with band energies, 5 runs (50 atoms, 24 k-points): from 47 s (bands at 7 k-points) to 1.8 min (bands at 63 k-points) on 16 vCPUs (Intel Xeon), summing to 5.7 min.", "Gaussian-process model of a hybrid's correction to the bands, 3 runs: 1 s each on 4 vCPUs (AMD EPYC), summing to 3 s.", "HSE06+SOC single point with band energies, 5 runs (50 atoms, 12 k-points, bands at 6 k-points, light settings): 71 s to 3.2 min each on 32 vCPUs, summing to 12 min.", "r²SCAN+SOC single point with band energies, 4 runs (50 atoms, 24 k-points): from 63 s (bands at 64 k-points) to 2.6 min (bands at 63 k-points) on 16 vCPUs (Intel Xeon), summing to 7.9 min.", "BoltzTraP2, band interpolation and Boltzmann transport, 3 runs (50 atoms, 4 bands): from 6 s to 8 s (both of those: 381 irreducible k-points) on 4 vCPUs (AMD EPYC), summing to 21 s.", "BoltzTraP2, band interpolation and search for valleys (50 atoms, 4 bands, 133 irreducible k-points): 2 s on 4 vCPUs (AMD EPYC).", "Together these used 11 vCPU-hours."]}}